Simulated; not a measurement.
{"formula": "SrCuAu2", "space_group": "R-3m", "property": "electric field gradients and quadrupole couplings", "method": {"name": "r²SCAN", "program": "dft", "known_error": "These runs use's own PAW data, which differ from the ground state's."}, "notes": ["The gradients are for atoms at rest. Vzz is the tensor's principal value of largest size. A coupling is the size of eQVzz/h, for the isotope's tabulated quadrupole moment Q (Stone, IAEA, INDC(NDS)-0833, 2021).", "Spin–orbit coupling is left out, which can move the gradients at and beside Au. In our tests it moved some heavy elements' by next to nothing, and Bi's in Bi₂Se₃ by over half."], "caution": "Some of these results are doubtful; see the notes after them.", "structure": {"cell": {"a": 4.457, "c": 15.803}, "sites": [["Sr", "3a", 0, 0, 0], ["Cu", "3b", 0, 0, 0.5], ["Au", "6c", 0, 0, 0.2055]], "relaxed_in": "r²SCAN", "starting_structure": "a calculated one from the Alexandria database"}, "values": {"sites": {"Sr": {"Vzz_1e21_V_per_m2": -4.21, "asymmetry": 0.0, "isotope": "87Sr", "quadrupole_coupling_size_MHz": 31.0, "highest_NQR_line_MHz": 5.17}, "Cu": {"Vzz_1e21_V_per_m2": 3.48, "asymmetry": 0.0, "isotope": "63Cu", "quadrupole_coupling_size_MHz": 18.5, "highest_NQR_line_MHz": 9.26}, "Au": {"Vzz_1e21_V_per_m2": 20.1, "asymmetry": 0.0, "Vzz_axis": "along c", "isotope": "197Au", "quadrupole_coupling_size_MHz": 266, "highest_NQR_line_MHz": 133}}}, "ground_state": {"method": "r²SCAN", "program": "dft", "energy_above_hull_meV_per_atom": 98, "magnetic_order": "none"}, "notes_on_the_results": {"notes": ["By Löwdin's projections in the DFT code, Au's d orbitals hold 9.73 electrons, and dxy + dx²−y² − (dxz + dyz)/2 − dz² is −0.02, with z along the axis of Vzz. These counts move charge from anions to cations, so they compare only between sites with like neighbours, and to about 0.03 electron. A positive imbalance makes Vzz more positive, but uneven p orbitals, which aren't counted, often outweigh it.", "The gradient at Au is less sure than the known error says. Those of linear gold(I) were 11 to 38% too small, and those of square-planar gold(III) up to 1.9 mm/s off, most of all where the measured one is near zero.", "At Sr and Cu, a coarser mesh of k-points may change the gradient by up to a quarter, or by 0.04 × 10²¹ V/m² where it is small."]}, "run_times": {"this_property": ["r²SCAN single point with electric field gradients (4 atoms, 12,800 k-points): 2.5 min on 4 vCPUs (Intel Xeon).", "r²SCAN single point with electric field gradients on a coarser k-mesh as a check (4 atoms, 5,324 k-points): 29 s on 4 vCPUs (Intel Xeon).", "r²SCAN single point (4 atoms, 2,560 k-points): 36 s on 4 vCPUs (Intel Xeon).", "Together these used 14 vCPU-minutes."]}}